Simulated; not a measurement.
{"formula": "Mn2Pd3Sb", "space_group": "P-3m1", "property": "relaxed structure and formation energy", "method": {"name": "r²SCAN", "program": "dft", "known_error": "On magnetic metals in our tests, it missed measured formation enthalpies by 0.08 eV per atom and volumes by 2% on average. Its competing phases and elements may have used any of our builds. Put on one zero, their energies agreed within 0.13 meV per atom in nine of ten, but about one magnetic run in fifty ended in another state."}, "notes": ["A learned potential took the relaxation's first steps, and DFT finished it. No distortion of lower symmetry was looked for, except any that an order of spins or orbitals brings, so the crystal may be unstable against one.", "The values with spin–orbit coupling rest on a further run, with no atom moved and the spins started along c. All the others leave it out.", "The hull is built from a list of measured and predicted phases of these elements, in the same method. Most of those were relaxed by a learned potential and then loosely by DFT, which in a few left the potential's cell as it was.", "In our tests the cohesive energies of 22 transition metals missed by 0.4 eV per atom on average, and a compound carries its elements' errors in proportion.", "The states at the Fermi level are averaged over about 0.1 eV.", "A label such as Mn1 counts that element's sites, in the structure's order.", "The formation energy is relative to antiferromagnetic δ-Mn (lower in r²SCAN than its usual form), fcc Pd (ferromagnetic in r²SCAN, unlike the real metal; the moments lower that metal by about 10 meV per Pd atom) and rhombohedral Sb.", "Our list of phases has no other structure of this formula, so none was compared.", "r²SCAN can give a metal moments that are too large, or that the real one lacks, and can choose the wrong order.", "r²SCAN's large moments on Mn made several metals' volumes over 5% too large in our tests."], "structure": {"cell": {"a": 4.487, "c": 11.093}, "sites": [["Mn", "1a", 0, 0, 0], ["Mn", "1b", 0, 0, 0.5], ["Mn", "2d", "1/3", "2/3", 0.1576], ["Pd", "2c", 0, 0, 0.2446], ["Pd", "2d", "1/3", "2/3", 0.4184], ["Pd", "2d", "1/3", "2/3", 0.9196], ["Sb", "2d", "1/3", "2/3", 0.6713]], "relaxed_in": "r²SCAN", "before_relaxation": {"source": "a calculated one from the Alexandria database", "space_group": "P-3m1", "cell": {"a": 4.499, "c": 11.199}, "sites": [["Mn", "1a", 0, 0, 0], ["Mn", "1b", 0, 0, 0.5], ["Mn", "2d", "1/3", "2/3", 0.1597], ["Pd", "2c", 0, 0, 0.241], ["Pd", "2d", "1/3", "2/3", 0.4192], ["Pd", "2d", "1/3", "2/3", 0.9229], ["Sb", "2d", "1/3", "2/3", 0.671]]}}, "values": {"formation_energy_eV_per_atom": -0.458, "energy_above_hull_meV_per_atom": 48, "cohesive_energy_eV_per_atom": 4.01, "band_gap_eV": 0.0, "states_at_fermi_level_per_eV_per_atom": 0.37, "unenhanced_sommerfeld_coefficient_mJ_per_K2_per_mol_of_atoms": 0.87, "density_g_per_cm3": 9.46, "volume_Å3_per_atom": 16.12, "magnetic_order": "ferrimagnetic", "kind_of_order_is_decided_in_this_method": true, "net_moment_μB_per_formula_unit": 4.44, "formation_energy_with_spin_orbit_eV_per_atom": -0.451, "band_gap_with_spin_orbit_eV": 0.0, "states_at_fermi_level_with_spin_orbit_per_eV_per_atom": 0.37, "dimensions_of_bonding": 3, "is_polar": false, "nearest_neighbours_Å": {"Mn–Pd": 2.64, "Pd–Sb": 2.75}, "neighbours": {"Mn1": "8 Pd (2 at 2.71 and 6 at 2.74 Å) and 6 Mn at 3.12 Å", "Mn2": "8 Pd (6 at 2.74 and 2 at 2.83 Å) and 6 Sb at 3.21 Å", "Mn3": "8 Pd at 2.64 to 2.89 Å, 3 Mn at 3.12 Å and 3 Sb at 3.21 Å", "Pd1": "5 Mn (1 at 2.71, 3 at 2.76 and 1 at 2.83 Å), 3 Sb at 2.75 Å and 6 Pd (3 at 3.17 and 3 at 3.23 Å)", "Pd2": "4 Mn (3 at 2.74 and 1 at 2.89 Å), 4 Sb (3 at 2.78 and 1 at 2.81 Å) and 6 Pd (3 at 3.16 and 3 at 3.23 Å)", "Pd3": "7 Mn (1 at 2.64, 3 at 2.73 and 3 at 2.74 Å), 1 Sb at 2.75 Å and 6 Pd (3 at 3.15 and 3 at 3.17 Å)", "Sb": "8 Pd (4 at 2.75, 3 at 2.78 and 1 at 2.81 Å) and 6 Mn at 3.21 Å"}, "lowest_mixture_of_other_formulas": [{"formula": "MnPd", "space_group": "P4/mmm", "share_of_atoms": 0.667, "formation_energy_eV_per_atom": -0.544, "structure_is_from": "the Materials Project"}, {"formula": "PdSb", "space_group": "P6_3/mmc", "share_of_atoms": 0.333, "formation_energy_eV_per_atom": -0.429, "structure_is_from": "the Materials Project"}], "energy_above_that_mixture_meV_per_atom": 48}, "run_times": {"relaxation_and_ground_state": ["The learned potential PET-OMat, first guess at the structure, which DFT may not use (12 atoms): 10 s on 4 vCPUs (AMD EPYC).", "r²SCAN single point, 8 runs (12 atoms, spin-polarised): from 17 s to 52 s (both of those: 243 k-points, light settings) on 4 vCPUs, summing to 4.2 min.", "r²SCAN single point, 6 runs (spin-polarised): from 10 s (12 atoms, 605 k-points) to 26 s (24 atoms, 144 k-points, light settings) on 16 vCPUs (AMD EPYC), summing to 1.9 min.", "r²SCAN relaxation, 2 runs (12 atoms, 243 k-points, spin-polarised): 10 s (4 steps) and 20 s (5 steps) on 16 vCPUs (AMD EPYC).", "r²SCAN single point with band energies (12 atoms, 605 k-points, bands at 139 k-points, spin-polarised): 28 s on 16 vCPUs (AMD EPYC).", "r²SCAN single point with density of states (12 atoms, 144 k-points, 1,152-point k-mesh for the density of states, spin-polarised): 17 s on 16 vCPUs (AMD EPYC).", "r²SCAN+SOC single point with density of states (12 atoms, 144 k-points, 1,152-point k-mesh for the density of states): 49 s on 16 vCPUs (AMD EPYC).", "Together these used 82 vCPU-minutes."]}}